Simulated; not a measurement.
{"formula": "Na2Li5Sn4", "space_group": "R-3m", "property": "relaxed structure and formation energy", "method": {"name": "r²SCAN", "program": "dft", "known_error": "On alloys and other crystals with few anions or none in our tests, it missed measured formation enthalpies by 0.05 eV per atom and volumes by 1.5% on average. Its competing phases and elements may have used any of our builds. Put on one zero, their energies agreed within 0.13 meV per atom in nine of ten, but about one magnetic run in fifty ended in another state."}, "notes": ["The values with spin–orbit coupling rest on a further run, with no atom moved. All the others leave it out.", "The hull is built from a list of measured and predicted phases of these elements, in the same method. Most of those were relaxed by a learned potential and then loosely by DFT, which in a few left the potential's cell as it was.", "The states at the Fermi level are averaged over about 0.1 eV.", "A label such as Na1 counts that element's sites, in the structure's order.", "The formation energy is relative to bcc Na, bcc Li and grey Sn.", "Our list of phases has no other structure of this formula, so none was compared.", "r²SCAN puts grey tin, the reference for Sn, about 0.1 eV per atom too far below white tin, the metal (against the real difference in Mehl et al., arXiv:2010.07168). So a metal's formation energy can be about 0.1 eV too high for each Sn atom, as our fit to measured intermetallics also finds, with a wide scatter. That changes its energy above the hull only where elemental Sn is a competing phase."], "values": {"formation_energy_eV_per_atom": -0.285, "energy_above_hull_meV_per_atom": 88, "cohesive_energy_eV_per_atom": 2.38, "band_gap_eV": 0.0, "states_at_fermi_level_per_eV_per_atom": 0.2, "unenhanced_sommerfeld_coefficient_mJ_per_K2_per_mol_of_atoms": 0.48, "density_g_per_cm3": 3.61, "volume_Å3_per_atom": 23.22, "magnetic_order": "none", "formation_energy_with_spin_orbit_eV_per_atom": -0.287, "band_gap_with_spin_orbit_eV": 0.0, "states_at_fermi_level_with_spin_orbit_per_eV_per_atom": 0.21, "dimensions_of_bonding": 3, "is_polar": false, "nearest_neighbours_Å": {"Li–Li": 2.71, "Sn–Sn": 2.78, "Li–Sn": 2.82, "Na–Li": 2.85}, "neighbours": {"Na1": "3 Li at 2.85 Å and 6 Sn (3 at 3.13 and 3 at 3.20 Å)", "Na2": "5 Li (1 at 3.01, 1 at 3.08 and 3 at 3.11 Å) and 6 Sn (3 at 3.30 and 3 at 3.61 Å)", "Li1": "7 Sn (3 at 2.97, 1 at 3.10 and 3 at 3.49 Å), 6 Li (3 at 2.98 and 3 at 3.38 Å) and 1 Na at 3.08 Å", "Li2": "1 Li at 2.76 Å, 4 Na (3 at 2.85 and 1 at 3.01 Å) and 6 Sn (3 at 3.13 and 3 at 3.19 Å)", "Li3": "4 Li (1 at 2.76 and 3 at 3.22 Å) and 4 Sn (1 at 2.82 and 3 at 3.13 Å)", "Li4": "4 Li (1 at 2.71 and 3 at 3.38 Å), 4 Sn (1 at 2.94 and 3 at 3.00 Å) and 3 Na at 3.11 Å", "Li5": "5 Li (1 at 2.71, 3 at 2.98 and 1 at 3.36 Å) and 6 Sn (3 at 3.06 and 3 at 3.33 Å) [3 more Sn at 3.60 Å]", "Sn1": "1 Sn at 2.89 Å, 9 Li (3 at 2.97, 3 at 3.00 and 3 at 3.33 Å) and 3 Na at 3.61 Å", "Sn2": "4 Sn (1 at 2.89 and 3 at 3.04 Å) and 7 Li (3 at 3.06, 1 at 3.10 and 3 at 3.49 Å) [3 more Li at 3.60 Å]", "Sn3": "1 Sn at 2.78 Å, 7 Li (1 at 2.82, 3 at 3.13 and 3 at 3.19 Å) and 3 Na at 3.13 Å", "Sn4": "1 Sn at 2.78 Å, 4 Li (1 at 2.94 and 3 at 3.13 Å) and 6 Na (3 at 3.20 and 3 at 3.30 Å)"}, "lowest_mixture_of_other_formulas": [{"formula": "Li13Sn5", "space_group": "P-3m1", "share_of_atoms": 0.409, "formation_energy_eV_per_atom": -0.439, "structure_is_from": "the Materials Project"}, {"formula": "NaSn", "space_group": "I4_1/acd", "share_of_atoms": 0.364, "formation_energy_eV_per_atom": -0.263, "structure_is_from": "the Materials Project"}, {"formula": "Li7Sn3", "space_group": "P2_1/m", "share_of_atoms": 0.227, "formation_energy_eV_per_atom": -0.431, "structure_is_from": "the Materials Project"}], "energy_above_that_mixture_meV_per_atom": 88}, "measured": ["Measured: volume 21.01 Å³/atom (diffraction)."], "structure": {"cell": {"a": 4.922, "c": 73.058}, "sites": [["Na", "6c", 0, 0, 0.0462], ["Na", "6c", 0, 0, 0.244], ["Li", "6c", 0, 0, 0.2018], ["Li", "6c", 0, 0, 0.2852], ["Li", "6c", 0, 0, 0.323], ["Li", "6c", 0, 0, 0.4399], ["Li", "6c", 0, 0, 0.477], ["Sn", "6c", 0, 0, 0.1198], ["Sn", "6c", 0, 0, 0.1593], ["Sn", "6c", 0, 0, 0.3616], ["Sn", "6c", 0, 0, 0.3996]], "relaxed_in": "r²SCAN", "before_relaxation": {"source": "a calculated one from the Materials Project", "space_group": "R-3m", "cell": {"a": 4.976, "c": 72.672}, "sites": [["Na", "6c", 0, 0, 0.0472], ["Na", "6c", 0, 0, 0.2423], ["Li", "6c", 0, 0, 0.2002], ["Li", "6c", 0, 0, 0.2837], ["Li", "6c", 0, 0, 0.3225], ["Li", "6c", 0, 0, 0.4413], ["Li", "6c", 0, 0, 0.4792], ["Sn", "6c", 0, 0, 0.1199], ["Sn", "6c", 0, 0, 0.16], ["Sn", "6c", 0, 0, 0.3619], ["Sn", "6c", 0, 0, 0.4008]]}}, "notes_on_the_results": {"notes": ["DFT reaches this structure both by itself and after a learned potential has taken the relaxation's first steps. No distortion of lower symmetry was looked for, except any that an order of spins or orbitals brings, so the crystal may be unstable against one.", "The relaxed crystal is itself among the listed phases, one from the Materials Project, and the Materials Project or the COD lists a sample in its space group.", "No moments survive from a start with parallel spins."]}, "run_times": {"relaxation_and_ground_state": ["The learned potential PET-MAD, first guess at the structure, which DFT may not use (22 atoms): 10 s on 4 vCPUs (Intel Xeon).", "r²SCAN single point, 3 runs (22 atoms): from 11 s (100 k-points, light settings) to 16 s (25 k-points, spin-polarised) on 4 vCPUs (AMD EPYC), summing to 43 s.", "r²SCAN single point, 2 runs (22 atoms): 10 s (200 k-points) and 12 s (100 k-points, spin-polarised, light settings) on 16 vCPUs (AMD EPYC).", "r²SCAN relaxation, 2 runs (22 atoms): 9 s (49 k-points, 6 steps) and 12 s (100 k-points, 5 steps) on 16 vCPUs (AMD EPYC).", "r²SCAN single point with band energies (22 atoms, 121 k-points, bands at 63 k-points): 14 s on 16 vCPUs (AMD EPYC).", "r²SCAN single point with density of states (22 atoms, 49 k-points, 392-point k-mesh for the density of states): 13 s on 16 vCPUs (AMD EPYC).", "r²SCAN+SOC single point with density of states (22 atoms, 49 k-points, 392-point k-mesh for the density of states): 27 s on 16 vCPUs (AMD EPYC).", "Together these used 29 vCPU-minutes."]}}